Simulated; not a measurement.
{"step": "CHCHCH* → C2H2* + CH*", "face": "Cu(111)", "about": "Part of a network of reactions for the thermal atomic layer deposition of Cu on itself. The slab was cut from the crystal at rev-vdW-DF2's lattice (a = 3.608 Å), and is 6.2 Å thick, with its lowest 50% of atoms held. In rev-vdW-DF2's tests of this slab with Cl, CO and an adatom, a finer k-mesh than the energies' moved an energy of adsorption by up to 0.02 eV (1.4%), a wider cell (where the site was the same) by 0.03 eV (2.2%), and more held layers by 0.04 eV (3.0%), where the percentages are of those energies' mean size.", "method": "Plane-wave PAW DFT in our DFT code. rev-vdW-DF2 made the structures and vibrations, from starts that learned potentials proposed, and r²SCAN+rVV10, optB88-vdW and RPBE are single points on those structures. optB88-vdW is close kin to rev-vdW-DF2, so their agreement shows little, and RPBE has no dispersion, so it binds large fragments too weakly. A star marks what is adsorbed. Each fragment is alone in its cell on a clean face, where a film that grows is crowded and rough. Energies are electronic, with no zero-point energy unless they say so. The slab is Cu64, with its lowest 32 atoms held, in a cell of 0.90 nm² by 22.5 Å, with a dipole correction. Its k-mesh is 2×2 shifted for structures and 4×4 shifted for energies, which are extrapolated from a Gaussian smearing of 0.2 eV. Each energy had a search for lower electronic states. rev-vdW-DF2's also tested for a magnet, and the other methods have spin only where it found one. Wavenumbers are with the slab held still, so by the reduced mass the stretch of a bond to one of its atoms is too low, by up to about half where that atom is much the lighter. Reactants and products are each at their lowest found, and apart, from runs that aren't among those timed here. Atoms count as bonded within 1.22 times the sum of their covalent radii plus 0.1 Å, and hollows of different stacking aren't told apart.", "search": "The learned potential PET-MAD began 18 scans and 40 guesses with the bonds half made, and refined the lowest, which it also tried at 24 other places. Another learned potential climbed from 32 copies of the lowest tops. DFT tried 3 of the lowest paths, and a lower one may exist. Moves between sites and conformers are taken to be faster than the step. One calculator jumped between all these structures, which is the likely cause of any warning on its trajectory's energy.", "known_errors": ["Against 15 barriers of small molecules on Ru, Rh, Ir and NiAl, derived from measurements (three are those of functionals that match molecular beams, one of them RPBE), the mean absolute error was 0.41 eV (46% of the mean size) in rev-vdW-DF2, 0.50 (55%) in r²SCAN+rVV10, 0.35 (39%) in optB88-vdW and 0.16 (18%) in RPBE. On average rev-vdW-DF2 put the 7 from the gas 0.56 eV (77%) too low, the 5 splittings on the surface 0.29 eV (31%) too low and the 3 recombinations 0.28 eV (22%) too high. In rev-vdW-DF2, 29 differences between them of over 0.2 eV (0.87 on average) were 58% off, and 86% had the right sign. So rev-vdW-DF2 missed our pass mark (0.2 eV and 25%, with differences under 50% off and 85% right in sign). RPBE met it. Trends between faces are barely tested. No measured case had a halogen, a precursor or a large ligand, or was on Mo or a silicide.", "A random 162 steps were searched again on PET-MAD alone, about three times as hard and from another seed. In rev-vdW-DF2 its top was over 0.1 eV lower (about 14% of a typical barrier) in 24, and that much higher in 11. Only 10 of the lower ones were converged saddles that lead to the products, and those were at most 0.5 eV lower.", "As a test of the program alone, VASP made r²SCAN+rVV10 single points on the same structures for 1099 steps of smaller fragments without spin. Its barriers differed from our DFT code's by a mean 0.004 eV (0.6% of their mean size), and by at most 0.03."], "outcome": "The top is a saddle that was converged on DFT's forces, with a negative curvature along its mode. DFT relaxations from its two sides gave the structures before and after it. Those could stop at 0.05 eV/Å, so either may be a shelf and no true minimum.", "top_above_the_reactants_eV": {"rev-vdW-DF2": 1.62, "r²SCAN+rVV10": 1.67, "optB88-vdW": 1.64, "RPBE": 1.67, "range": "0.05 eV, 3% of their mean size (0.05 eV without RPBE)"}, "reaction_energy_eV": {"rev-vdW-DF2": 0.97, "r²SCAN+rVV10": 0.89, "optB88-vdW": 1.01, "RPBE": 0.99, "range": "0.12 eV, 12% of their mean size (0.12 eV without RPBE)", "signs": "agree"}, "rates": {"about": "By transition-state theory, at kT/h over the highest in free energy of the top and the two sides, with no tunnelling, diffusion or count of equivalent paths. Where two fragments meet, a constant is per site, and is to be multiplied by both coverages. The adsorbate's atoms vibrate harmonically on a rigid slab, with imaginary modes and those under 50 cm⁻¹ raised to that, which understates the entropy of what is loosely bound.", "°C": [200, 300, 400], "forward": {"rev-vdW-DF2_zero_point_change_to_the_top_eV": -0.08, "rev-vdW-DF2_prefactor_over_the_top_at_300_°C_per_s": "5.6e+12", "log10_rate_constant_per_s": {"rev-vdW-DF2": [-3.8, -0.8, 1.2], "r²SCAN+rVV10": [-4.3, -1.2, 0.9], "optB88-vdW": [-4.0, -1.0, 1.1], "RPBE": [-4.2, -1.2, 0.9], "range": [0.5, 0.4, 0.3], "range_without_RPBE": [0.5, 0.4, 0.3]}}, "backward": {"rev-vdW-DF2_zero_point_change_to_the_top_eV": 0.01, "rev-vdW-DF2_prefactor_over_the_top_at_300_°C_per_s": "6.4e+12", "log10_rate_constant_per_s": {"rev-vdW-DF2": [5.8, 7.0, 7.9], "r²SCAN+rVV10": [4.5, 5.9, 7.0], "optB88-vdW": [6.0, 7.2, 8.1], "RPBE": [5.5, 6.8, 7.7], "range": [1.5, 1.3, 1.1], "range_without_RPBE": [1.5, 1.3, 1.1]}}}, "in_rev-vdW-DF2": {"apart": {"CHCHCH*": "C to 3 Cu (×2); C to 1 Cu", "CH*": "C to 3 Cu", "C2H2*": "C to 3 Cu (×2)"}, "along_the_path": {"before": {"eV_against_the_top_on_the_structures_mesh": -1.64, "parting_C1–C3_Å": 1.42, "bonded": "C to 3 Cu (×2); C to 1 Cu"}, "top": {"eV_against_the_top_on_the_structures_mesh": 0.0, "parting_C1–C3_Å": 2.13, "bonded": "C to 3 Cu; C to 2 Cu (×2)"}, "after": {"eV_against_the_top_on_the_structures_mesh": -0.37, "parting_C1–C3_Å": 2.96, "bonded": "C to 3 Cu (×3)"}}, "at_the_top": {"bonds_to_the_slab_Å": {"C1–Cu(s)": [1.9, 1.92, 2.01], "C3–Cu(s)": [1.98, 2.34], "C5–Cu(s)": [1.98, 2.09]}, "own_bonds_Å": {"C1–H2": 1.1, "C3–H4": 1.1, "C3–C5": 1.37, "C5–H6": 1.1}, "bader_charge_e": -0.91, "bader_charges_e": {"C1": -0.54, "H2": 0.07, "C3": -0.22, "H4": 0.06, "C5": -0.33, "H6": 0.05}, "work_function_eV": {"clean": 5.02, "with_it": 4.55}, "d_band_centre_of_the_bonded_atoms_when_clean_eV": -2.44, "largest_move_of_a_slab_atom_Å": 0.19, "wavenumbers_cm-1": "301i 185 264 288 405 410 509 525 562 657 857 873 975 1114 1296 2998 3020 3026", "structure_Å": "C1 0.00 0.00 1.25; H2 0.15 -0.05 2.34; C3 -2.01 0.51 1.74; H4 -1.87 1.14 2.63; C5 -2.99 -0.44 1.61; H6 -3.69 -0.64 2.44; Cu(s) 0.19 -1.47 0.03; Cu(s) -1.09 1.00 0.06; Cu(s) 1.44 0.83 0.12; Cu(s) -3.64 0.86 0.11; Cu(s) -2.40 -1.53 0.07"}}, "run_times": ["a search for a fragment's poses with the learned potential PET-MAD (70 atoms): 392 s on 16 vCPUs (Intel Xeon).", "a search for a step's saddles with the learned potential PET-MAD (70 atoms): 913 s on 16 vCPUs (Intel Xeon).", "rev-vdW-DF2 search for a saddle and its ends in our DFT code, with the learned potential PET-MAD choosing the steps, 2 runs (70 atoms): 915 to 1,359 s each on 16 vCPUs (Intel Xeon).", "rev-vdW-DF2 relaxation of a slab in our DFT code (64 atoms): 33 s on 16 vCPUs (AMD EPYC).", "rev-vdW-DF2 single point on a slab in our DFT code, with a search for lower electronic states, 3 runs (64 to 70 atoms): 61 to 339 s each on 16 vCPUs (AMD EPYC, Intel Xeon).", "r²SCAN+rVV10 single point on a slab in our DFT code, with a search for lower electronic states, 2 runs (64 to 70 atoms): 156 to 271 s each on 16 vCPUs (AMD EPYC, Intel Xeon).", "optB88-vdW single point on a slab in our DFT code, with a search for lower electronic states, 2 runs (64 to 70 atoms): 51 to 87 s each on 16 vCPUs (AMD EPYC).", "RPBE single point on a slab in our DFT code, with a search for lower electronic states, 2 runs (64 to 70 atoms): 42 s each on 16 vCPUs (AMD EPYC).", "searches for saddles and their ends with a learned potential, and not DFT (70 atoms): 9 s on one shared H100.", "rev-vdW-DF2 force constants of an adsorbate by finite differences in our DFT code (70 atoms): 464 s on 16 vCPUs (AMD EPYC)."]}